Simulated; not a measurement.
{"formula": "BaAl2O(BO3)2", "space_group": "R32", "property": "electronic permittivity and Born charges", "method": {"name": "HSE06 perturbation theory, with the ions held, on the structure from r²SCAN", "program": "dft", "known_error": "In our tests of HSE06 on 19 crystals without moments, the electronic permittivity was typically 2% from the measured one, and at worst 35% too low."}, "notes": ["The indices and the reflectance, at normal incidence, hold well below the gap and above the vibrations, and the polarisability is by Clausius and Mossotti's relation. A single permittivity is a mean over directions, and the single index and the reflectance follow from the mean electronic permittivity. The principal indices are listed lowest first, and the birefringence is their spread.", "Tensors have x along a and y in the plane of a and b, and a Born tensor is that of the atom at its site's listed position, with a row for each direction of the field. An element's sites are numbered in the structure's order.", "The structure's stability wasn't tested in HSE06.", "The remaining notes are on the crystal's structure and ground state.", "The gap in r²SCAN is typically 20 to 30% too narrow, by our tests."], "values": {"electronic_permittivity": 2.35, "refractive_index": 1.53, "principal_refractive_indices": [1.481, 1.557, 1.557], "birefringence": 0.075, "reflectance_below_the_gap": 0.044, "electronic_polarisability_Å3_per_formula_unit": 13.2, "electronic_permittivity_tensor": [[2.42, 0, 0], [0, 2.42, 0], [0, 0, 2.19]], "born_charges_e": [{"site": "Ba", "mean": 2.52, "tensor": [[2.63, 0, 0], [0, 2.63, 0], [0, 0, 2.32]]}, {"site": "Al", "mean": 2.75, "tensor": [[2.66, -0.09, 0], [0.09, 2.66, 0], [0, 0, 2.95]]}, {"site": "B", "mean": 2.11, "tensor": [[2.87, -0.02, 0], [0.02, 2.87, 0], [0, 0, 0.59]]}, {"site": "O1", "mean": -1.73, "tensor": [[-1.21, 0, 0], [0, -1.21, 0], [0, 0, -2.78]]}, {"site": "O2", "mean": -1.75, "tensor": [[-2.51, -0.46, -0.03], [-0.43, -1.65, -0.24], [-0.08, -0.24, -1.1]]}]}, "structure": {"cell": {"a": 5.022, "c": 24.519}, "sites": [["Ba", "3a", 0, 0, 0], ["Al", "6c", 0, 0, 0.4315], ["B", "6c", 0, 0, 0.2632], ["O", "3b", 0, 0, 0.5], ["O", "18f", 0.0269, 0.5748, 0.9328]], "relaxed_in": "r²SCAN", "starting_structure": "a calculated one from the Materials Project"}, "measured": ["The measured electronic permittivity is 2.3, along c, at the longest wavelength measured, from the refractive index (assessed by Wang, Bulletin of Materials Science, 2003).", "The measured electronic permittivity is 2.46, in the basal plane, at the longest wavelength measured, from the refractive index (assessed by Wang, Bulletin of Materials Science, 2003)."], "ground_state": {"method": "r²SCAN", "program": "dft", "energy_above_hull_meV_per_atom": 18, "magnetic_order": "none"}, "run_times": {"this_property": ["HSE06 single point (12 atoms, 16 k-points): 10 s on 16 vCPUs (AMD EPYC).", "HSE06 DFPT permittivity and Born charges with their ground state (12 atoms, 16 k-points, 16-point k-mesh for the field's response in a reduced basis, 72-point k-mesh for the sum of the electric susceptibility, 3×3×3 k-mesh for the exact exchange in that response): 6.8 min on 32 vCPUs (AMD EPYC).", "Together these used 3.7 vCPU-hours."]}}